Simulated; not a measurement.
{"material": "amorphous SiO₂/largely crystalline HfO₂ with an oxide layer of 50% V and 50% Y, at 3.6×10¹⁴ cations/cm²", "family": "thinner and thicker dipole layers between amorphous silica and largely crystalline hafnia", "design": {"dopant": "V", "codopant": "Y", "share": 50, "cations": 4}, "added_cations_1e14_per_cm2": {"V": 1.81, "Y": 1.81}, "method": "Learned potentials made this structure. NEP89 quenched the two films, and PET-MAD relaxed them, and then, with every mass set to 25 u, melted the middle of the stack at 5000 K, held it at 3200 K for 4.5 ps, cooled it to 1400 K in 9 ps and then to 100 K, and relaxed it. r²SCAN at 500 eV (PAW, Γ point, dipole correction) then relaxed it for up to 12 steps, towards 0.12 eV/Å. Atoms tagged 0 stayed where the potentials put them, and those tagged 2 moved as one body. The undoped stacks' and crystalline oxides' values were calculated beforehand in the DFT code, with the same PAW files. A threshold shift is the vacuum step of a blank, which is the same stack with a layer of HfO₂, less this stack's. The blank's layer has as many cations as this one. What HSE06 adds to the blank is taken from a blank with eight. No cell was tested for whether bonds still join the silica to the hafnia.", "check_against_measurements": "At this dose the method failed its check. With La, Al and Y, mean shifts from the blank were 0.165 V off, where predicting no shift gives 0.166, though the three came out in the measured order. From the stack with no layer, which wasn't the check's zero, they were 0.05 V off. The measured values were interpolated or scaled from other doses, and the other elements and quantities are unchecked at this one. No measured shift was compared for V. Measured with Y alone, in other stacks: −0.14 V for 0.1 nm of its oxide, and −0.22 V for 0.7 nm (Zheng et al., IEEE Transactions on Electron Devices, 2022).", "limits": "There is no silicon channel, gate metal or fixed charge, and the layer was put at the interface by hand. The potentials have no explicit long-range electrostatics. PET-MAD's energies favour large dipoles more than r²SCAN's do, so it probably exaggerates differences between layers. The slab's free faces can set its gap. The melt's height is fixed by an assumed volume for each oxide, which the added thickness mostly repeats.", "note": "This is one small glass. Its step scatters from glass to glass by 0.6 to 1.2 V, depending on the layer, so only the mean of many is a prediction. A state's shares are as the DFT code divides it among the atoms, and another division would give other shares.", "zero_of_the_shifts": "The blank only adds HfO₂ to HfO₂, which should shift nothing, yet its vacuum step lies 0.21 ± 0.05 V from that of the stack with no layer, for an unknown cause. So the zero of these shifts is unsure by about that much, and those from the blank were mostly more negative than the measured ones. This layer's mean shift is negative from the blank and positive from the stack with no layer, so the calculation doesn't show which way it moves a threshold.", "threshold_shift_of_all_cells_V": {"mean": -0.202, "standard_error": 0.075, "cells": 128, "mean_from_the_stack_with_no_layer": 0.011}, "r2SCAN": {"vacuum_step_hafnia_less_silica_eV": -2.108, "slab_gap_eV": 2.124, "highest_filled_state_shares": {"O": 0.96, "Si": 0.03, "Hf": 0.0, "V": 0.0, "Y": 0.0}, "lowest_empty_state_shares": {"O": 0.27, "Si": 0.0, "Hf": 0.02, "V": 0.7, "Y": 0.01}, "threshold_shift_V": 0.376, "largest_force_left_eV_per_angstrom": 0.078, "dopants": {"V": {"effective_coordination_number": 3.58, "oxygen_bond_angstrom": 1.727, "share_of_its_oxygens_on_Si": 0.12, "share_of_its_oxygens_on_Hf": 0.88}, "Y": {"effective_coordination_number": 5.29, "oxygen_bond_angstrom": 2.228, "share_of_its_oxygens_on_Si": 0.33, "share_of_its_oxygens_on_Hf": 0.75}}, "Si_O_Si_bridges": 43, "oxygens_on_one_Si": 10, "O_O_bonds": 0}, "structure_from_the_learned_potentials": {"cell_angstrom": [10.5, 10.5, 28.0], "elements": "O O O O Si O O Si Si Si O O Si O O O O Si Si O O O O O Si Si O Si O O O O O Si Si Si O Si Si Si Si O O O O O O Si O O O O O O O O O O Si Si Si O O Si O O Si O O O Si O O O O O Hf O O Hf O O O O Hf O O O O O O O Hf O Hf O Hf O O Hf O O Hf Hf Hf Hf O Hf Hf O O Hf O O Hf O O O O O O Hf Hf O Hf O O O O O Hf Hf Hf O O Hf O Hf O O Hf O O O O O O O O V O V O Y O Y", "tags": "101101000001100010010001011001010111111110001101100101011110111010010001211112222122122111112211122211121112211212122121211121121212222212211222111111111111", "positions_angstrom": [[2.223, 8.036, 9.562], [8.428, 9.501, 7.38], [1.273, 2.528, 9.547], [0.657, 3.961, 12.412], [6.46, 1.243, 5.904], [10.293, 1.687, 13.898], [7.334, 5.438, 5.621], [0.918, 10.482, 6.418], [5.293, 10.36, 8.149], [8.407, 6.592, 6.079], [3.147, 2.494, 5.987], [7.441, 7.456, 12.015], [7.638, 8.923, 11.294], [2.041, 4.934, 5.957], [6.105, 4.55, 7.871], [6.341, 0.931, 7.496], [5.019, 10.366, 9.745], [0.314, 2.493, 8.231], [7.405, 8.448, 8.076], [1.175, 0.005, 10.082], [0.814, 1.424, 7.141], [8.409, 8.034, 5.249], [5.873, 8.886, 7.687], [5.326, 4.404, 10.497], [0.693, 5.272, 6.825], [5.083, 0.122, 11.343], [5.187, 1.736, 11.671], [3.574, 0.929, 6.032], [9.287, 2.164, 8.624], [5.096, 2.501, 9.164], [3.861, 0.274, 7.508], [3.79, 10.142, 12.199], [2.281, 0.068, 5.52], [1.064, 9.174, 9.21], [3.8, 5.453, 15.252], [10.31, 4.962, 11.553], [7.422, 3.564, 14.066], [1.011, 6.902, 9.49], [8.937, 2.639, 10.185], [8.354, 6.883, 13.188], [2.504, 0.29, 12.934], [7.872, 6.982, 7.572], [10.147, 10.115, 5.47], [5.003, 0.852, 5.234], [6.389, 9.834, 11.816], [10.355, 8.088, 9.53], [0.218, 3.897, 7.49], [5.804, 2.763, 10.597], [1.994, 1.596, 12.011], [9.927, 5.966, 6.054], [1.153, 6.205, 8.053], [7.422, 6.182, 14.423], [7.592, 0.254, 5.244], [5.538, 9.886, 16.84], [3.555, 4.084, 7.998], [7.393, 2.487, 10.572], [5.393, 4.728, 15.558], [10.478, 10.012, 15.55], [0.966, 1.467, 10.745], [6.264, 4.364, 6.239], [7.002, 4.719, 15.097], [9.893, 1.678, 11.113], [0.825, 5.888, 10.696], [4.898, 4.13, 8.911], [9.341, 4.188, 10.479], [6.743, 2.852, 5.789], [3.355, 4.049, 6.372], [9.424, 5.867, 12.594], [0.94, 9.397, 7.622], [4.732, 4.597, 5.684], [8.635, 9.6, 5.771], [7.526, 8.662, 9.692], [4.611, 9.489, 20.951], [10.466, 3.892, 15.556], [3.36, 2.343, 16.979], [6.577, 7.236, 16.787], [9.979, 4.882, 17.291], [7.38, 0.743, 22.71], [2.082, 9.487, 20.744], [0.84, 2.49, 22.333], [7.38, 7.745, 22.722], [8.868, 4.251, 18.966], [7.38, 4.238, 22.716], [4.937, 4.243, 22.759], [3.941, 0.672, 16.099], [4.937, 7.737, 22.762], [4.616, 2.492, 20.945], [8.084, 0.607, 14.612], [6.519, 8.824, 14.551], [8.141, 7.642, 19.114], [3.464, 4.013, 19.109], [2.804, 1.011, 14.395], [6.085, 2.49, 22.339], [9.859, 9.489, 20.953], [4.809, 3.877, 17.522], [2.913, 7.763, 18.796], [7.64, 2.673, 18.459], [4.938, 0.742, 22.762], [7.331, 5.998, 20.761], [6.084, 9.489, 22.342], [9.072, 6.755, 16.558], [0.794, 6.342, 17.493], [9.904, 10.165, 13.646], [0.835, 5.99, 22.335], [2.128, 2.397, 18.648], [1.936, 9.591, 18.627], [0.988, 0.979, 17.91], [3.497, 7.74, 21.23], [6.08, 5.991, 22.342], [5.987, 2.203, 17.405], [0.995, 4.018, 18.385], [8.744, 7.741, 21.244], [4.617, 6.013, 17.959], [7.33, 9.491, 20.757], [6.577, 6.36, 18.854], [4.614, 5.992, 20.942], [10.192, 4.244, 22.764], [8.968, 8.05, 14.186], [2.133, 7.743, 22.708], [3.024, 9.526, 16.85], [9.86, 5.993, 20.949], [2.372, 5.75, 18.404], [8.938, 2.603, 14.995], [3.231, 0.68, 19.167], [3.5, 4.241, 21.227], [3.185, 4.751, 13.99], [6.293, 4.308, 18.808], [2.087, 2.492, 20.744], [5.493, 8.056, 19.011], [2.134, 4.237, 22.701], [4.465, 7.985, 17.183], [3.502, 0.74, 21.228], [8.748, 4.242, 21.242], [10.193, 0.741, 22.762], [9.863, 2.494, 20.95], [0.839, 9.487, 22.334], [5.419, 0.807, 14.745], [8.75, 0.741, 21.239], [2.133, 0.738, 22.698], [8.384, 0.77, 19.048], [9.82, 0.074, 17.241], [2.084, 5.996, 20.749], [10.191, 7.738, 22.766], [7.336, 2.496, 20.755], [8.906, 1.982, 16.909], [3.021, 4.847, 16.572], [7.904, 4.394, 16.417], [3.986, 7.036, 15.47], [8.092, 9.388, 16.594], [6.674, 10.269, 15.252], [8.956, 9.591, 11.924], [7.995, 7.723, 15.849], [0.088, 9.13, 18.342], [1.628, 3.203, 14.037], [1.254, 9.804, 13.012], [7.05, 9.489, 18.629]]}, "structure_after_r2SCAN": {"cell_angstrom": [10.5, 10.5, 28.0], "elements": "O O O O Si O O Si Si Si O O Si O O O O Si Si O O O O O Si Si O Si O O O O O Si Si Si O Si Si Si Si O O O O O O Si O O O O O O O O O O Si Si Si O O Si O O Si O O O Si O O O O O Hf O O Hf O O O O Hf O O O O O O O Hf O Hf O Hf O O Hf O O Hf Hf Hf Hf O Hf Hf O O Hf O O Hf O O O O O O Hf Hf O Hf O O O O O Hf Hf Hf O O Hf O Hf O O Hf O O O O O O O O V O V O Y O Y", "tags": "101101000001100010010001011001010111111110001101100101011110111010010001211112222122122111112211122211121112211212122121211121121212222212211222111111111111", "positions_angstrom": [[2.192, 8.02, 9.584], [8.428, 9.501, 7.38], [1.256, 2.476, 9.568], [0.682, 3.78, 12.338], [6.46, 1.243, 5.904], [10.317, 1.284, 13.829], [7.334, 5.438, 5.621], [0.918, 10.482, 6.418], [5.293, 10.36, 8.149], [8.407, 6.592, 6.079], [3.147, 2.494, 5.987], [7.362, 7.261, 11.972], [7.582, 8.754, 11.294], [2.041, 4.934, 5.957], [6.105, 4.55, 7.871], [6.341, 0.931, 7.496], [5.067, 10.344, 9.738], [0.314, 2.493, 8.231], [7.405, 8.448, 8.076], [1.067, -0.061, 10.071], [0.814, 1.424, 7.141], [8.409, 8.034, 5.249], [5.873, 8.886, 7.687], [5.298, 4.362, 10.509], [0.693, 5.272, 6.825], [5.11, 0.042, 11.333], [5.196, 1.655, 11.666], [3.574, 0.929, 6.032], [9.287, 2.164, 8.624], [5.073, 2.485, 9.145], [3.861, 0.274, 7.508], [3.791, 9.988, 12.089], [2.281, 0.068, 5.52], [1.012, 9.117, 9.196], [3.949, 4.884, 15.142], [10.377, 4.825, 11.482], [7.619, 3.196, 13.962], [1.016, 6.855, 9.505], [8.903, 2.595, 10.165], [8.318, 6.625, 13.08], [2.456, 0.01, 12.811], [7.872, 6.982, 7.572], [10.147, 10.115, 5.47], [5.003, 0.852, 5.234], [6.379, 9.71, 11.839], [10.327, 8.008, 9.519], [0.218, 3.897, 7.49], [5.766, 2.718, 10.586], [1.936, 1.389, 12.005], [9.927, 5.966, 6.054], [1.153, 6.205, 8.053], [7.473, 5.82, 14.312], [7.592, 0.254, 5.244], [5.609, 9.338, 16.837], [3.555, 4.084, 7.998], [7.359, 2.478, 10.552], [5.532, 4.182, 15.394], [10.589, 9.51, 15.45], [0.893, 1.394, 10.731], [6.264, 4.364, 6.239], [7.139, 4.331, 14.981], [9.825, 1.613, 11.102], [0.898, 5.8, 10.688], [4.898, 4.13, 8.911], [9.377, 4.126, 10.404], [6.743, 2.852, 5.789], [3.355, 4.049, 6.372], [9.439, 5.695, 12.482], [0.94, 9.397, 7.622], [4.732, 4.597, 5.684], [8.635, 9.6, 5.771], [7.505, 8.588, 9.691], [4.792, 8.78, 20.851], [10.54, 3.464, 15.453], [3.66, 1.661, 16.95], [6.769, 6.734, 16.73], [10.12, 4.313, 17.239], [7.561, 0.034, 22.611], [2.263, 8.778, 20.645], [1.021, 1.78, 22.233], [7.561, 7.036, 22.623], [8.986, 3.655, 18.901], [7.56, 3.529, 22.617], [5.118, 3.534, 22.66], [3.843, -0.004, 15.942], [5.117, 7.028, 22.662], [4.796, 1.782, 20.846], [8.101, 0.212, 14.699], [6.603, 8.395, 14.561], [8.374, 6.901, 19.014], [3.658, 3.333, 18.99], [2.737, 0.6, 14.329], [6.266, 1.781, 22.24], [10.039, 8.78, 20.854], [5.04, 3.216, 17.352], [3.116, 7.079, 18.712], [7.817, 2.021, 18.419], [5.119, 0.033, 22.662], [7.512, 5.289, 20.662], [6.264, 8.78, 22.243], [9.297, 6.289, 16.374], [0.954, 5.733, 17.5], [9.958, 9.774, 13.594], [1.016, 5.281, 22.236], [2.336, 1.743, 18.548], [2.09, 8.904, 18.514], [1.322, 0.327, 17.617], [3.678, 7.031, 21.131], [6.26, 5.282, 22.243], [6.371, 1.666, 17.116], [1.159, 3.338, 18.237], [8.925, 7.032, 21.144], [4.843, 5.322, 17.812], [7.51, 8.782, 20.658], [6.806, 5.617, 18.727], [4.795, 5.283, 20.843], [10.373, 3.534, 22.664], [9.002, 7.723, 14.099], [2.314, 7.034, 22.609], [3.123, 8.783, 16.73], [10.041, 5.284, 20.85], [2.569, 5.064, 18.291], [8.993, 2.14, 14.974], [3.373, -0.022, 19.086], [3.681, 3.532, 21.128], [3.306, 4.272, 13.852], [6.405, 3.572, 18.786], [2.268, 1.783, 20.645], [5.715, 7.302, 18.966], [2.314, 3.528, 22.602], [4.655, 7.348, 17.128], [3.683, 0.031, 21.128], [8.929, 3.533, 21.143], [10.374, 0.032, 22.662], [10.043, 1.784, 20.85], [1.019, 8.778, 22.235], [5.366, 0.237, 14.69], [8.931, 0.032, 21.14], [2.314, 0.029, 22.599], [8.551, 0.095, 18.93], [9.999, -0.411, 17.161], [2.265, 5.287, 20.649], [10.372, 7.029, 22.667], [7.516, 1.787, 20.656], [9.221, 1.592, 16.93], [3.188, 4.181, 16.436], [7.977, 4.047, 16.357], [4.121, 6.455, 15.426], [8.266, 8.892, 16.542], [6.682, 9.825, 15.297], [8.93, 9.354, 11.915], [8.173, 7.263, 15.769], [0.21, 8.62, 18.272], [1.636, 2.888, 13.92], [1.261, 9.462, 12.828], [7.262, 8.742, 18.535]]}, "run_times": ["melt and quench of 2 cells with the learned potential PET-MAD, 64 runs (156 atoms): 1,928 to 7,287 s each on 4 vCPUs (AMD EPYC, Intel Xeon).", "r²SCAN relaxation, 128 runs (156 atoms): 80 to 894 s each on 16 vCPUs (AMD EPYC, Intel Xeon).", "HSE06 single point, 4 runs (156 atoms): 507 to 569 s each on 16 vCPUs (AMD EPYC)."]}